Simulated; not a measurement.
{"material": "amorphous SiO₂/largely crystalline HfO₂ with an oxide layer of 75% Tl and 25% Al", "family": "dipole layers between amorphous silica and largely crystalline hafnia", "design": {"dopant": "Al", "codopant": "Tl", "share": 75}, "added_cations_1e14_per_cm2": {"Al": 1.81, "Tl": 5.44}, "method": "Learned potentials made this structure. NEP89 quenched the two films, and PET-MAD relaxed them, and then, with every mass set to 25 u, melted the middle of the stack at 5000 K, held it at 3200 K for 4.5 ps, cooled it to 1400 K in 9 ps and then to 100 K, and relaxed it. r²SCAN at 500 eV (PAW, Γ point, dipole correction) then relaxed it for up to 12 steps, towards 0.12 eV/Å. Atoms tagged 0 stayed where the potentials put them, and those tagged 2 moved as one body. The undoped stacks' and crystalline oxides' values were calculated beforehand in the DFT code, with the same PAW files. A threshold shift is the vacuum step of a blank, which is the same stack with a layer of HfO₂, less this stack's.", "check_against_measurements": "This method missed its check: for six elements, differences between mean shifts were 0.32 V off, where 0.25 was allowed and predicting no change gives 0.44. That supports a large change's direction, and not its size. The other quantities are unchecked. Measured with Al alone, in other stacks: +40 mV for each 10¹⁴/cm² (Suarez-Segovia et al., IEEE Electron Device Letters), and +0.12 V for 0.56 nm of its oxide (Zheng et al., IEEE Transactions on Electron Devices, 2022). No measured shift was compared for Tl.", "limits": "There is no silicon channel, gate metal or fixed charge, and the layer was put at the interface by hand. The potentials have no explicit long-range electrostatics. PET-MAD's energies favour large dipoles more than r²SCAN's do, so it probably exaggerates differences between layers. The slab's free faces can set its gap. The melt's height is fixed by an assumed volume for each oxide, which the added thickness mostly repeats.", "note": "This is one small glass. Its step scatters from glass to glass by 0.6 to 1.2 V, depending on the layer, so only the mean of many is a prediction. A state's shares are as the DFT code divides it among the atoms, and another division would give other shares.", "zero_of_the_shifts": "The blank only adds HfO₂ to HfO₂, which should shift nothing, yet its vacuum step lies 0.26 ± 0.05 V from that of the stack with no layer, for an unknown cause. So the zero of these shifts is unsure by about that much, and those from the blank were mostly more negative than the measured ones.", "threshold_shift_of_all_cells_V": {"mean": -1.077, "standard_error": 0.091, "cells": 123, "mean_from_the_stack_with_no_layer": -0.815}, "r2SCAN": {"vacuum_step_hafnia_less_silica_eV": 0.164, "slab_gap_eV": 3.119, "highest_filled_state_shares": {"Si": 0.0, "O": 0.94, "Hf": 0.04, "Tl": 0.01, "Al": 0.0}, "lowest_empty_state_shares": {"Si": 0.01, "O": 0.29, "Hf": 0.01, "Tl": 0.69, "Al": 0.0}, "threshold_shift_V": -2.186, "largest_force_left_eV_per_angstrom": 0.284, "dopants": {"Al": {"effective_coordination_number": 3.97, "oxygen_bond_angstrom": 1.773, "share_of_its_oxygens_on_Si": 0.14, "share_of_its_oxygens_on_Hf": 0.86}, "Tl": {"effective_coordination_number": 3.06, "oxygen_bond_angstrom": 2.653, "share_of_its_oxygens_on_Si": 0.78, "share_of_its_oxygens_on_Hf": 0.28}}, "Si_O_Si_bridges": 45, "oxygens_on_one_Si": 7, "O_O_bonds": 0}, "structure_from_the_learned_potentials": {"cell_angstrom": [10.5, 10.5, 29.0], "elements": "Si O Si O Si O Si Si O O O Si O Si O O O Si O O O O Si O Si O O O O Si O O O O O O Si Si Si Si Si O O O O O Si O O O O O O O O O Si O O O Si Si O O O Si O Si O O Si Si O O Hf Hf O O Hf O Hf O O O O Hf Hf O Hf O Hf O O Hf O O O O O Hf O Hf O O O O Hf O O O O Hf O O Hf O O Hf Hf O O Hf O Hf Hf O Hf O O O Hf O O O Hf O O O O O O Hf Hf O Tl Tl O Tl O Tl Tl O O O Al Al Tl O", "tags": "01010000111111011111110110011001001011101000011110000010000101001101001012122112212112211222111221112121111122121111221112221212122122122212122211111111111111", "positions_angstrom": [[3.743, 9.258, 7.253], [4.025, 4.853, 10.104], [0.996, 9.025, 6.412], [4.468, 2.897, 11.281], [5.669, 6.847, 7.419], [3.729, 0.395, 7.467], [1.188, 6.043, 6.092], [9.689, 3.949, 5.861], [1.642, 0.597, 12.582], [2.177, 8.522, 12.388], [8.056, 7.98, 10.642], [8.593, 0.166, 8.823], [1.221, 7.508, 10.163], [1.012, 3.182, 10.442], [6.398, 7.084, 8.844], [10.141, 4.859, 16.368], [4.932, 1.674, 16.42], [9.362, 3.475, 16.498], [0.112, 4.392, 9.846], [8.743, 10.401, 10.384], [7.364, 5.677, 18.059], [2.289, 2.807, 9.489], [3.985, 4.706, 6.214], [9.487, 0.109, 12.615], [0.974, 2.765, 14.664], [5.349, 4.508, 5.288], [6.988, 3.467, 7.122], [6.091, 4.978, 11.973], [4.091, 10.286, 11.901], [10.188, 5.199, 8.527], [9.614, 4.097, 7.488], [0.086, 1.93, 10.855], [8.946, 6.193, 8.811], [3.477, 3.138, 6.452], [10.021, 8.269, 12.056], [4.702, 2.614, 8.534], [1.913, 4.878, 12.877], [8.716, 9.288, 11.695], [3.836, 3.241, 9.768], [4.295, 1.884, 7.149], [4.597, 4.579, 11.662], [2.595, 9.152, 6.104], [4.532, 5.652, 7.464], [8.241, 4.316, 5.156], [0.747, 9.041, 8.023], [1.702, 3.74, 11.77], [0.954, 7.629, 11.786], [8.325, 9.06, 8.262], [1.069, 6.188, 12.493], [8.18, 1.117, 6.117], [0.695, 7.567, 5.745], [9.844, 1.242, 8.127], [0.072, 10.287, 5.924], [0.232, 5.026, 5.275], [1.86, 10.033, 10.282], [2.716, 5.594, 5.689], [6.854, 4.629, 5.97], [5.634, 1.477, 6.337], [7.288, 1.22, 8.528], [3.544, 5.085, 12.824], [9.772, 1.103, 6.475], [0.143, 1.163, 12.315], [5.046, 8.304, 6.917], [3.22, 8.6, 8.646], [7.464, 9.162, 12.745], [8.0, 7.606, 9.095], [6.85, 6.189, 6.48], [1.736, 8.774, 9.278], [0.929, 5.877, 7.703], [10.278, 2.436, 5.677], [2.536, 10.013, 11.788], [7.044, 1.832, 7.032], [7.029, 1.189, 19.941], [3.048, 3.072, 21.832], [5.507, 1.317, 18.436], [1.799, 6.564, 23.418], [5.902, 4.818, 23.842], [1.953, 7.209, 17.911], [2.918, 10.172, 19.728], [0.653, 4.815, 23.844], [1.8, 3.066, 23.418], [4.315, 1.189, 20.179], [8.297, 3.065, 21.832], [4.197, 10.06, 18.135], [9.102, 4.719, 20.18], [9.711, 8.314, 22.314], [7.049, 3.066, 23.418], [5.018, 7.742, 16.336], [2.755, 3.322, 19.764], [0.655, 8.315, 23.838], [4.462, 8.318, 22.314], [5.576, 10.068, 22.028], [4.094, 2.946, 18.39], [3.608, 3.153, 16.493], [1.631, 3.103, 17.815], [0.654, 1.316, 23.841], [8.296, 6.569, 21.831], [9.374, 2.84, 18.028], [2.399, 2.165, 15.114], [5.438, 8.427, 18.254], [3.096, 4.82, 23.79], [8.425, 6.508, 19.482], [0.325, 6.563, 22.028], [1.346, 4.326, 14.278], [4.291, 8.419, 20.116], [1.644, 5.066, 19.532], [8.082, 9.969, 19.573], [6.711, 10.12, 17.989], [0.327, 3.066, 22.028], [3.046, 10.066, 21.83], [7.08, 8.119, 19.459], [9.712, 4.814, 22.315], [5.219, 4.627, 16.301], [4.039, 4.844, 20.308], [0.392, 1.369, 18.44], [1.744, 8.454, 20.108], [8.346, 1.32, 23.79], [1.798, 10.065, 23.415], [0.434, 8.501, 18.639], [1.732, 1.457, 19.912], [9.587, 1.381, 20.105], [9.712, 1.317, 22.314], [5.904, 1.316, 23.843], [7.048, 6.567, 23.417], [8.188, 2.89, 19.734], [3.096, 8.316, 23.788], [3.052, 6.664, 19.749], [3.096, 1.318, 23.783], [1.567, 10.207, 18.054], [8.343, 4.818, 23.786], [4.462, 4.818, 22.315], [9.995, 6.733, 18.228], [8.347, 8.317, 23.79], [8.296, 10.068, 21.833], [1.094, 5.367, 17.602], [5.576, 3.067, 22.03], [3.047, 6.567, 21.831], [5.905, 8.319, 23.841], [6.689, 3.071, 18.374], [0.323, 10.065, 22.028], [4.548, 6.52, 18.433], [4.464, 1.316, 22.312], [7.05, 10.067, 23.419], [5.575, 6.568, 22.027], [7.644, 6.334, 13.533], [7.978, 10.487, 14.82], [10.386, 2.361, 15.841], [5.149, 1.369, 13.277], [2.823, 5.202, 16.499], [5.406, 8.145, 11.631], [3.317, 9.836, 15.737], [7.873, 3.627, 15.956], [9.506, 8.373, 20.161], [9.585, 10.122, 18.194], [6.746, 4.329, 17.132], [4.344, 6.143, 16.72], [7.465, 3.775, 10.175], [0.05, 2.319, 13.42]]}, "structure_after_r2SCAN": {"cell_angstrom": [10.5, 10.5, 29.0], "elements": "Si O Si O Si O Si Si O O O Si O Si O O O Si O O O O Si O Si O O O O Si O O O O O O Si Si Si Si Si O O O O O Si O O O O O O O O O Si O O O Si Si O O O Si O Si O O Si Si O O Hf Hf O O Hf O Hf O O O O Hf Hf O Hf O Hf O O Hf O O O O O Hf O Hf O O O O Hf O O O O Hf O O Hf O O Hf Hf O O Hf O Hf Hf O Hf O O O Hf O O O Hf O O O O O O Hf Hf O Tl Tl O Tl O Tl Tl O O O Al Al Tl O", "tags": "01010000111111011111110110011001001011101000011110000010000101001101001012122112212112211222111221112121111122121111221112221212122122122212122211111111111111", "positions_angstrom": [[3.743, 9.258, 7.253], [4.177, 4.794, 10.215], [0.996, 9.025, 6.412], [4.421, 2.759, 11.329], [5.669, 6.847, 7.419], [3.729, 0.395, 7.467], [1.188, 6.043, 6.092], [9.689, 3.949, 5.861], [1.957, 0.827, 12.488], [2.2, 8.73, 12.377], [8.074, 8.059, 10.636], [8.605, 0.184, 8.826], [1.252, 7.597, 10.195], [1.049, 3.283, 10.534], [6.398, 7.084, 8.844], [10.162, 5.595, 16.696], [4.847, 2.49, 16.866], [9.296, 4.261, 16.841], [0.12, 4.426, 9.858], [8.839, 10.481, 10.385], [7.276, 6.511, 18.559], [2.298, 2.882, 9.559], [3.985, 4.706, 6.214], [9.772, 0.124, 12.634], [0.883, 3.121, 14.992], [5.349, 4.508, 5.288], [6.988, 3.467, 7.122], [6.159, 4.657, 12.195], [4.264, 10.224, 11.636], [10.188, 5.199, 8.527], [9.614, 4.097, 7.488], [0.114, 2.093, 11.081], [8.946, 6.193, 8.811], [3.477, 3.138, 6.452], [10.038, 8.286, 12.057], [4.702, 2.614, 8.534], [1.993, 5.005, 12.955], [8.821, 9.376, 11.672], [3.877, 3.211, 9.818], [4.295, 1.884, 7.149], [4.657, 4.4, 11.784], [2.595, 9.152, 6.104], [4.532, 5.652, 7.464], [8.241, 4.316, 5.156], [0.747, 9.041, 8.023], [1.71, 3.904, 11.836], [1.025, 7.764, 11.819], [8.327, 9.086, 8.272], [1.274, 6.366, 12.547], [8.18, 1.117, 6.117], [0.695, 7.567, 5.745], [9.844, 1.242, 8.127], [0.072, 10.287, 5.924], [0.232, 5.026, 5.275], [1.893, 10.138, 10.221], [2.716, 5.594, 5.689], [6.854, 4.629, 5.97], [5.634, 1.477, 6.337], [7.288, 1.22, 8.528], [3.64, 5.018, 12.933], [9.772, 1.103, 6.475], [0.388, 1.256, 12.482], [5.046, 8.304, 6.917], [3.22, 8.6, 8.646], [7.543, 9.453, 12.675], [8.004, 7.62, 9.107], [6.85, 6.189, 6.48], [1.75, 8.834, 9.28], [0.929, 5.877, 7.703], [10.278, 2.436, 5.677], [2.686, 10.131, 11.679], [7.044, 1.832, 7.032], [7.003, 2.008, 20.374], [3.003, 3.879, 22.27], [5.468, 2.123, 18.893], [1.754, 7.371, 23.856], [5.858, 5.625, 24.28], [1.891, 7.987, 18.328], [2.884, 10.959, 20.162], [0.608, 5.622, 24.283], [1.755, 3.873, 23.856], [4.274, 1.996, 20.607], [8.253, 3.872, 22.271], [4.154, 10.851, 18.557], [9.08, 5.517, 20.601], [9.666, 9.121, 22.752], [7.005, 3.873, 23.857], [5.026, 8.504, 16.78], [2.704, 4.123, 20.218], [0.61, 9.122, 24.277], [4.417, 9.125, 22.752], [5.532, 10.875, 22.467], [4.028, 3.769, 18.819], [3.447, 3.905, 16.955], [1.547, 3.874, 18.238], [0.61, 2.124, 24.279], [8.252, 7.376, 22.27], [9.322, 3.596, 18.359], [2.214, 2.688, 15.778], [5.398, 9.212, 18.701], [3.051, 5.627, 24.228], [8.388, 7.32, 19.952], [0.28, 7.37, 22.467], [1.304, 4.565, 14.336], [4.247, 9.21, 20.545], [1.593, 5.852, 19.949], [8.031, 10.772, 20.015], [6.654, 10.926, 18.45], [0.282, 3.874, 22.466], [3.001, 10.872, 22.269], [7.035, 8.927, 19.91], [9.667, 5.621, 22.753], [5.176, 5.451, 16.709], [3.985, 5.641, 20.742], [0.356, 2.142, 18.908], [1.698, 9.234, 20.54], [8.302, 2.127, 24.228], [1.753, 10.872, 23.854], [0.394, 9.291, 19.073], [1.698, 2.252, 20.366], [9.554, 2.216, 20.54], [9.667, 2.124, 22.753], [5.859, 2.123, 24.282], [7.003, 7.374, 23.855], [8.172, 3.701, 20.153], [3.052, 9.123, 24.227], [2.988, 7.454, 20.188], [3.051, 2.125, 24.222], [1.522, 10.997, 18.528], [8.299, 5.624, 24.225], [4.417, 5.625, 22.753], [9.932, 7.511, 18.651], [8.302, 9.124, 24.228], [8.251, 10.875, 22.271], [1.014, 6.164, 18.026], [5.531, 3.874, 22.468], [3.002, 7.374, 22.27], [5.86, 9.126, 24.279], [6.635, 3.887, 18.833], [0.278, 10.872, 22.467], [4.459, 7.306, 18.858], [4.419, 2.123, 22.751], [7.005, 10.874, 23.858], [5.531, 7.376, 22.465], [6.8, 5.95, 14.455], [8.522, 10.155, 14.841], [10.073, 3.117, 15.964], [5.683, 1.011, 12.988], [2.751, 5.966, 16.893], [5.613, 8.012, 11.777], [3.708, 10.859, 16.019], [7.773, 4.548, 16.4], [9.465, 9.164, 20.594], [9.537, 10.92, 18.652], [6.652, 5.172, 17.654], [4.26, 6.946, 17.152], [7.642, 3.684, 10.47], [0.311, 2.191, 13.79]]}, "run_times": ["melt and quench of 2 cells with the learned potential PET-MAD, 64 runs (158 atoms): 2,006 to 5,754 s each on 4 vCPUs (AMD EPYC, Intel Xeon).", "r²SCAN relaxation, 123 runs (158 atoms): 98 to 1,261 s each on 16 vCPUs (AMD EPYC, Intel Xeon).", "HSE06 single point, 4 runs (158 atoms): 378 to 661 s each on 16 vCPUs (AMD EPYC, Intel Xeon)."]}